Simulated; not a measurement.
{"material": "amorphous SiO₂/largely crystalline HfO₂ with an oxide layer of 75% Ge and 25% Al", "family": "dipole layers between amorphous silica and largely crystalline hafnia", "design": {"dopant": "Ge", "codopant": "Al", "share": 25}, "added_cations_1e14_per_cm2": {"Al": 1.81, "Ge": 5.44}, "method": "Learned potentials made this structure. NEP89 quenched the two films, and PET-MAD relaxed them, and then, with every mass set to 25 u, melted the middle of the stack at 5000 K, held it at 3200 K for 4.5 ps, cooled it to 1400 K in 9 ps and then to 100 K, and relaxed it. r²SCAN at 500 eV (PAW, Γ point, dipole correction) then relaxed it for up to 12 steps, towards 0.12 eV/Å. Atoms tagged 0 stayed where the potentials put them, and those tagged 2 moved as one body. The undoped stacks' and crystalline oxides' values were calculated beforehand in the DFT code, with the same PAW files. A threshold shift is the vacuum step of a blank, which is the same stack with a layer of HfO₂, less this stack's.", "check_against_measurements": "This method missed its check: for six elements, differences between mean shifts were 0.32 V off, where 0.25 was allowed and predicting no change gives 0.44. That supports a large change's direction, and not its size. The other quantities are unchecked. Measured with Al alone, in other stacks: +40 mV for each 10¹⁴/cm² (Suarez-Segovia et al., IEEE Electron Device Letters), and +0.12 V for 0.56 nm of its oxide (Zheng et al., IEEE Transactions on Electron Devices, 2022). No measured shift was compared for Ge.", "limits": "There is no silicon channel, gate metal or fixed charge, and the layer was put at the interface by hand. The potentials have no explicit long-range electrostatics. PET-MAD's energies favour large dipoles more than r²SCAN's do, so it probably exaggerates differences between layers. The slab's free faces can set its gap. The melt's height is fixed by an assumed volume for each oxide, which the added thickness mostly repeats.", "note": "This is one small glass. Its step scatters from glass to glass by 0.6 to 1.2 V, depending on the layer, so only the mean of many is a prediction. A state's shares are as the DFT code divides it among the atoms, and another division would give other shares.", "zero_of_the_shifts": "The blank only adds HfO₂ to HfO₂, which should shift nothing, yet its vacuum step lies 0.26 ± 0.05 V from that of the stack with no layer, for an unknown cause. So the zero of these shifts is unsure by about that much, and those from the blank were mostly more negative than the measured ones.", "threshold_shift_of_all_cells_V": {"mean": 0.017, "standard_error": 0.077, "cells": 126, "mean_from_the_stack_with_no_layer": 0.277}, "r2SCAN": {"vacuum_step_hafnia_less_silica_eV": -1.405, "slab_gap_eV": 3.647, "highest_filled_state_shares": {"Si": 0.0, "O": 0.95, "Hf": 0.05, "Al": 0.0, "Ge": 0.0}, "lowest_empty_state_shares": {"Si": 0.0, "O": 0.55, "Hf": 0.17, "Al": 0.01, "Ge": 0.27}, "threshold_shift_V": 0.139, "largest_force_left_eV_per_angstrom": 0.112, "dopants": {"Al": {"effective_coordination_number": 4.3, "oxygen_bond_angstrom": 1.806, "share_of_its_oxygens_on_Si": 0.11, "share_of_its_oxygens_on_Hf": 0.67}, "Ge": {"effective_coordination_number": 3.93, "oxygen_bond_angstrom": 1.76, "share_of_its_oxygens_on_Si": 0.09, "share_of_its_oxygens_on_Hf": 0.77}}, "Si_O_Si_bridges": 44, "oxygens_on_one_Si": 8, "O_O_bonds": 0}, "structure_from_the_learned_potentials": {"cell_angstrom": [10.5, 10.5, 29.0], "elements": "Si O Si O O O O O O Si O O Si O O O Si O O O Si O O O Si O O O O O Si O Si Si Si Si Si Si O O O O O Si Si O O O Si O O Si O Si Si O O Si O Si O O O O Si O O O O O Si O O O O Hf O O O O Hf O O Hf O Hf Hf O O O O O Hf O Hf O Hf O Hf Hf Hf O Hf O Hf O Hf O Hf O O Hf O O Hf O Hf O O O O O O Hf Hf Hf Hf O O O O Hf O O O O O O O O O Hf O O O Al Ge Ge O O Ge O O O O Ge O Ge O O O O Al O O Ge O", "tags": "11010110011110111000000011111010111100011100100100101001100110111001000112222112122212121111211211121212221122211211221112111221122222221111221211111111111111111111111", "positions_angstrom": [[8.729, 2.43, 11.28], [9.741, 1.159, 11.167], [9.562, 9.841, 6.576], [0.194, 6.38, 10.954], [8.583, 8.67, 5.968], [7.543, 1.947, 10.338], [0.937, 3.771, 12.209], [3.155, 3.699, 8.131], [9.185, 4.072, 5.871], [3.814, 5.361, 13.824], [3.764, 9.929, 10.522], [0.3, 9.192, 11.584], [8.176, 7.732, 9.603], [2.905, 9.26, 7.863], [1.938, 8.024, 9.928], [3.402, 3.039, 11.301], [2.56, 9.461, 9.465], [1.441, 1.63, 7.566], [7.373, 2.01, 6.05], [2.531, 6.176, 7.581], [7.741, 3.559, 6.502], [5.068, 5.57, 7.86], [2.299, 7.861, 5.64], [6.284, 1.317, 8.322], [4.365, 10.081, 12.052], [1.282, 2.879, 9.831], [9.726, 8.187, 9.406], [4.659, 4.917, 12.472], [8.303, 8.835, 13.407], [8.574, 0.166, 7.592], [7.098, 8.848, 12.318], [7.752, 3.458, 8.157], [4.958, 8.191, 13.95], [6.717, 2.661, 9.188], [4.418, 4.246, 10.963], [0.566, 0.243, 11.106], [7.122, 0.737, 7.065], [2.515, 6.272, 5.963], [0.587, 4.054, 7.586], [7.302, 7.067, 15.787], [8.016, 2.554, 12.724], [3.689, 5.386, 10.034], [2.121, 0.061, 5.662], [1.067, 1.28, 5.997], [9.322, 5.443, 11.144], [4.037, 5.784, 5.486], [10.129, 0.573, 5.663], [1.329, 0.018, 9.672], [3.575, 5.255, 8.415], [0.416, 9.106, 7.087], [5.62, 3.605, 10.016], [7.108, 8.424, 6.666], [9.264, 6.082, 17.518], [5.492, 5.781, 6.3], [1.964, 9.177, 6.537], [7.552, 8.608, 10.802], [9.228, 5.446, 12.756], [1.657, 3.068, 8.303], [7.347, 8.009, 8.226], [1.812, 2.771, 11.347], [8.207, 6.195, 10.186], [6.373, 9.893, 6.507], [3.832, 8.794, 12.939], [2.293, 5.706, 13.576], [0.422, 7.926, 10.496], [0.985, 2.749, 5.288], [1.237, 5.369, 5.415], [1.622, 1.229, 11.895], [6.233, 7.219, 6.034], [6.572, 4.59, 5.974], [0.334, 4.105, 5.985], [9.249, 3.869, 10.703], [1.46, 0.407, 14.54], [2.447, 8.139, 21.891], [0.684, 3.205, 23.706], [4.196, 7.025, 22.178], [5.941, 5.618, 21.692], [1.043, 4.925, 15.913], [4.269, 1.426, 20.138], [7.7, 0.398, 23.643], [5.905, 0.396, 19.586], [4.192, 3.209, 23.704], [0.69, 0.396, 23.649], [4.189, 1.774, 22.18], [1.127, 7.678, 17.168], [0.696, 7.022, 22.185], [9.455, 5.745, 19.575], [7.687, 3.208, 23.702], [8.868, 2.446, 17.46], [10.317, 0.025, 17.661], [6.905, 1.764, 15.129], [7.66, 4.321, 19.637], [9.438, 4.358, 23.279], [0.72, 1.416, 20.07], [5.849, 5.441, 19.536], [2.434, 0.362, 21.694], [0.146, 2.289, 18.368], [1.667, 9.377, 19.284], [7.239, 2.882, 18.336], [2.438, 4.357, 23.28], [2.513, 0.638, 19.596], [5.939, 2.89, 21.884], [0.434, 4.878, 13.764], [4.188, 5.649, 23.646], [0.686, 1.772, 22.177], [4.202, 8.457, 23.706], [7.76, 7.928, 17.756], [9.395, 8.278, 18.907], [5.941, 4.359, 23.274], [7.695, 8.458, 23.704], [5.946, 8.142, 21.883], [5.694, 0.58, 15.995], [0.791, 6.43, 20.006], [9.439, 5.618, 21.699], [5.981, 5.492, 15.906], [5.649, 6.991, 17.756], [9.449, 9.61, 23.275], [9.449, 8.14, 21.891], [4.253, 4.388, 19.948], [10.056, 6.628, 14.819], [7.453, 1.598, 19.915], [0.7, 8.455, 23.712], [6.167, 7.678, 12.987], [2.604, 3.552, 16.507], [2.296, 4.719, 19.621], [7.691, 1.774, 22.173], [5.948, 9.607, 23.274], [7.596, 6.783, 19.77], [4.144, 9.813, 18.578], [5.943, 0.365, 21.692], [7.687, 5.65, 23.651], [7.695, 7.025, 22.179], [4.192, 0.398, 23.648], [2.437, 2.886, 21.894], [9.444, 0.365, 21.688], [2.432, 5.614, 21.696], [6.037, 4.445, 17.61], [0.189, 4.09, 19.213], [4.351, 7.064, 19.99], [6.46, 8.994, 19.125], [0.69, 5.647, 23.656], [2.447, 9.607, 23.28], [0.966, 2.295, 16.57], [9.438, 2.892, 21.886], [9.819, 3.251, 14.565], [0.408, 1.807, 14.957], [9.062, 10.363, 16.381], [8.06, 2.906, 14.408], [4.566, 6.707, 14.578], [4.18, 4.458, 15.19], [2.9, 1.303, 14.251], [5.274, 9.289, 15.107], [3.895, 1.544, 15.743], [5.79, 1.489, 17.841], [2.043, 2.903, 14.442], [4.848, 8.225, 18.809], [9.379, 0.867, 15.057], [0.187, 6.37, 16.465], [9.228, 8.61, 16.17], [7.229, 4.374, 14.946], [2.752, 5.1, 17.789], [6.007, 10.078, 12.148], [8.629, 7.711, 14.71], [2.368, 2.589, 18.523], [7.41, 10.043, 16.981], [0.399, 8.867, 18.277], [4.025, 0.899, 12.976]]}, "structure_after_r2SCAN": {"cell_angstrom": [10.5, 10.5, 29.0], "elements": "Si O Si O O O O O O Si O O Si O O O Si O O O Si O O O Si O O O O O Si O Si Si Si Si Si Si O O O O O Si Si O O O Si O O Si O Si Si O O Si O Si O O O O Si O O O O O Si O O O O Hf O O O O Hf O O Hf O Hf Hf O O O O O Hf O Hf O Hf O Hf Hf Hf O Hf O Hf O Hf O Hf O O Hf O O Hf O Hf O O O O O O Hf Hf Hf Hf O O O O Hf O O O O O O O O O Hf O O O Al Ge Ge O O Ge O O O O Ge O Ge O O O O Al O O Ge O", "tags": "11010110011110111000000011111010111100011100100100101001100110111001000112222112122212121111211211121212221122211211221112111221122222221111221211111111111111111111111", "positions_angstrom": [[8.795, 2.345, 11.213], [9.796, 1.071, 11.094], [9.562, 9.841, 6.576], [0.237, 6.295, 10.905], [8.583, 8.67, 5.968], [7.583, 1.894, 10.293], [0.944, 3.652, 12.143], [3.155, 3.699, 8.131], [9.185, 4.072, 5.871], [3.919, 5.221, 13.757], [3.848, 9.811, 10.474], [0.333, 9.099, 11.538], [8.237, 7.657, 9.546], [2.905, 9.26, 7.863], [1.988, 7.946, 9.903], [3.44, 2.982, 11.279], [2.609, 9.388, 9.459], [1.441, 1.63, 7.566], [7.373, 2.01, 6.05], [2.531, 6.176, 7.581], [7.741, 3.559, 6.502], [5.068, 5.57, 7.86], [2.299, 7.861, 5.64], [6.284, 1.317, 8.322], [4.473, 9.934, 11.989], [1.306, 2.808, 9.817], [9.789, 8.092, 9.332], [4.783, 4.83, 12.413], [8.391, 8.692, 13.38], [8.574, 0.166, 7.592], [7.201, 8.71, 12.283], [7.752, 3.458, 8.157], [5.058, 8.026, 13.874], [6.744, 2.638, 9.178], [4.451, 4.191, 10.925], [0.611, 0.151, 11.077], [7.122, 0.737, 7.065], [2.515, 6.272, 5.963], [0.587, 4.054, 7.586], [7.474, 6.848, 15.682], [8.101, 2.414, 12.664], [3.704, 5.351, 10.035], [2.121, 0.061, 5.662], [1.067, 1.28, 5.997], [9.362, 5.365, 11.095], [4.037, 5.784, 5.486], [10.129, 0.573, 5.663], [1.39, -0.053, 9.659], [3.575, 5.255, 8.415], [0.416, 9.106, 7.087], [5.65, 3.568, 9.99], [7.108, 8.424, 6.666], [9.49, 5.886, 17.416], [5.492, 5.781, 6.3], [1.964, 9.177, 6.537], [7.679, 8.519, 10.777], [9.281, 5.371, 12.71], [1.657, 3.068, 8.303], [7.347, 8.009, 8.226], [1.863, 2.671, 11.315], [8.259, 6.115, 10.118], [6.373, 9.893, 6.507], [3.934, 8.651, 12.874], [2.396, 5.53, 13.495], [0.465, 7.838, 10.444], [0.985, 2.749, 5.288], [1.237, 5.369, 5.415], [1.667, 1.133, 11.873], [6.233, 7.219, 6.034], [6.572, 4.59, 5.974], [0.334, 4.105, 5.985], [9.286, 3.796, 10.653], [1.62, 0.201, 14.469], [2.702, 7.811, 21.729], [0.939, 2.878, 23.544], [4.451, 6.697, 22.016], [6.197, 5.291, 21.53], [1.21, 4.726, 15.805], [4.525, 1.106, 19.988], [7.955, 0.071, 23.481], [6.172, 0.102, 19.428], [4.447, 2.882, 23.542], [0.946, 0.069, 23.487], [4.445, 1.446, 22.017], [1.338, 7.503, 16.997], [0.951, 6.694, 22.022], [9.69, 5.383, 19.441], [7.943, 2.88, 23.54], [9.078, 2.166, 17.309], [10.541, -0.184, 17.494], [7.071, 1.583, 15.094], [7.892, 4.016, 19.497], [9.693, 4.03, 23.117], [0.976, 1.122, 19.918], [6.075, 5.154, 19.381], [2.689, 0.034, 21.532], [0.351, 1.981, 18.223], [1.928, 9.116, 19.098], [7.454, 2.613, 18.178], [2.693, 4.029, 23.117], [2.768, 0.37, 19.425], [6.195, 2.562, 21.722], [0.518, 4.741, 13.697], [4.444, 5.321, 23.483], [0.941, 1.444, 22.015], [4.457, 8.13, 23.544], [8.002, 7.673, 17.673], [9.603, 8.148, 18.776], [6.196, 4.031, 23.111], [7.951, 8.13, 23.542], [6.202, 7.814, 21.72], [5.844, 0.384, 15.919], [1.016, 6.12, 19.842], [9.694, 5.29, 21.536], [6.129, 5.298, 15.804], [5.842, 6.703, 17.625], [9.704, 9.282, 23.113], [9.704, 7.812, 21.728], [4.49, 4.096, 19.781], [10.223, 6.471, 14.733], [7.707, 1.304, 19.744], [0.956, 8.127, 23.549], [6.261, 7.519, 12.901], [2.784, 3.329, 16.365], [2.532, 4.406, 19.471], [7.946, 1.446, 22.011], [6.204, 9.279, 23.112], [7.857, 6.481, 19.609], [4.4, 9.541, 18.372], [6.198, 0.037, 21.53], [7.942, 5.323, 23.489], [7.951, 6.697, 22.016], [4.448, 0.071, 23.485], [2.692, 2.558, 21.732], [9.7, 0.037, 21.526], [2.687, 5.286, 21.534], [6.273, 4.194, 17.467], [0.406, 3.777, 19.069], [4.576, 6.783, 19.841], [6.675, 8.679, 19.025], [0.945, 5.319, 23.494], [2.702, 9.28, 23.117], [1.144, 2.099, 16.433], [9.693, 2.564, 21.724], [9.955, 3.068, 14.482], [0.554, 1.613, 14.833], [9.217, 10.165, 16.265], [8.199, 2.727, 14.342], [4.658, 6.559, 14.516], [4.32, 4.278, 15.077], [3.039, 1.116, 14.165], [5.406, 9.106, 15.032], [4.051, 1.374, 15.649], [5.957, 1.272, 17.742], [2.186, 2.707, 14.304], [5.062, 7.948, 18.655], [9.541, 0.652, 14.926], [0.395, 6.186, 16.352], [9.382, 8.413, 16.065], [7.375, 4.197, 14.84], [2.968, 4.856, 17.658], [6.107, 9.93, 12.106], [8.771, 7.513, 14.613], [2.592, 2.324, 18.376], [7.581, 9.858, 16.912], [0.612, 8.67, 18.12], [4.139, 0.771, 12.867]]}, "run_times": ["melt and quench of 2 cells with the learned potential PET-MAD, 64 runs (167 atoms): 1,915 to 5,042 s each on 4 vCPUs (AMD EPYC, Intel Xeon).", "r²SCAN relaxation, 128 runs (167 atoms): 102 to 1,306 s each on 16 vCPUs (AMD EPYC, Intel Xeon).", "HSE06 single point, 4 runs (167 atoms): 376 to 426 s each on 16 vCPUs (AMD EPYC)."]}